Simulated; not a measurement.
{"formula": "CrSnSe3", "space_group": "R-3", "property": "refractive index and optical absorption", "method": {"name": "r²SCAN+rVV10 by independent particles, moved to HSE06's gap, without excitons, local fields, phonons or spin–orbit coupling", "program": "dft", "known_error": "We have no test on magnets, and in our tests on 54 other crystals with direct gaps over 1.2 eV, it missed the refractive index measured below the gap by 3% on average."}, "notes": ["In a magnet one shift for all transitions is crude, and those within an ion's own shell, which colour many such crystals, are missing. Local fields would lower the index and the absorption most for light polarised perpendicular to its layers. In our tests on four layered semiconductors, that index less the one within the layers was 0.2 to 0.6 too high, so a large birefringence may be half the real one, and a small one many times too small or of the wrong sign.", "HSE06 can open a false gap in a magnetic chalcogenide, pnictide or intermetallic compound of V, Cr, Fe, Co or Ni that is really a metal, or make a real gap far too wide: in one of our tests three times the measured one.", "The onsets share the error of HSE06's gap. In our tests on 44 magnetic insulators of 3d metals, HSE06 missed the measured gap, mostly an edge of absorption, by 0.7 eV on average, and was usually too wide.", "Coordinates of k are in the reciprocal axes of the conventional cell.", "The remaining notes are on the crystal's structure and ground state.", "Without a U, the gap in r²SCAN+rVV10 of a compound with moments on an open d shell can be several times too narrow.", "r²SCAN+rVV10 can choose the wrong magnetic order, or give one to a crystal that really has none."], "caution": "The crystal's structure or ground state is in some doubt; see the notes after the results.", "values": {"refractive_index_at_long_wavelengths": 3.33, "electronic_permittivity": 11.1, "refractive_index_at_589_nm": 3.94, "refractive_index_at_589_nm_by_polarisation": {"across c": 3.98, "along c": 3.86}, "birefringence_at_long_wavelengths": 0.424, "birefringence_at_589_nm": 0.122, "abbe_number": null, "onset_of_direct_absorption_at_1_per_μm_eV": 1.46, "onset_above_band_gap_eV": 0.55, "onset_of_direct_absorption_at_10_per_μm_eV": 1.78, "direct_absorption_at_589_nm_per_μm": 21, "efficiency_of_an_ideal_solar_cell_0.5_μm_thick_by_direct_absorption_percent": 16.8}, "structure": {"cell": {"a": 6.547, "c": 19.295}, "sites": [["Cr", "6c", 0, 0, 0.1656], ["Sn", "6c", 0, 0, 0.4301], ["Se", "18f", 0.0039, 0.3922, 0.4165]], "relaxed_in": "r²SCAN+rVV10", "starting_structure": "a guess, made by putting other elements into a structure that a learned potential had relaxed, and scaling its cell"}, "ground_state": {"method": "r²SCAN+rVV10", "program": "dft", "energy_above_hull_meV_per_atom": 108, "magnetic_order": "ferromagnetic"}, "notes_on_the_results": {"notes": ["Every transition is moved up by 0.47 eV, which makes the least direct gap 1.42 eV, as in HSE06. The band gap in HSE06 is 0.90 eV, and without phonons nothing is absorbed between the two.", "The transition across r²SCAN+rVV10's least direct gap, at a point near k = (0.2, 0.16, 1.02), is weak: its Kane energy 2|p|²/m is 0.17 eV, as a mean over polarisations (0.03 across c and 0.47 along c). The first transition at that point whose mean Kane energy is 1 eV or more lies 1.21 eV higher.", "Some polarisation reaches 1 per μm at 1.42 eV, and at 1.54 eV all of them do, a spread of 0.11 eV. By axis, it is first reached at 1.54 eV across c and 1.42 eV along c.", "Up to 8 eV, the mean ε₂, smoothed by 0.1 eV, has peaks of 8.8 at 2.3 eV, 12 at 2.8 eV, 12 at 3.7 eV and 11 at 4.5 eV.", "Light of 589 nm lies above the direct gap, so the index there is the real part of a complex one, which we haven't tested and which can change fast with the wavelength. The mean index doesn't rise from 656 nm to 486, where it is 4.15 and 3.82, so it has no Abbe number.", "Sunlight (AM1.5G) offers 52.1 mA/cm² above the band gap of 0.90 eV, of which a film 500 nm thick on a mirror, with no reflection at its front, absorbs 30.3 by direct transitions. With only the radiative loss of a perfect absorber with that gap, a film's efficiency would be 16.8%. With so indirect a gap a real film also absorbs with a phonon's help, as silicon does, and could be far more efficient.", "The remaining notes are on the crystal's structure and ground state.", "The gap depends on the magnetic order: on the k-points of the final runs in r²SCAN+rVV10, an order with opposed spins at +6.7 meV per Cr has a gap about 0.3 eV wider than the given order's."]}, "run_times": {"this_property": ["HSE06 single point with band energies, 2 runs (10 atoms, 50 k-points, bands at 4 k-points, spin-polarised): 59 to 83 s each on 16 vCPUs (AMD EPYC).", "PBEsol+U single point, 6 runs (10 atoms, 16 k-points, spin-polarised): 6 to 18 s each on 4 vCPUs (AMD EPYC), summing to 82 s.", "PBEsol+U search for the lowest filling of the orbitals (10 atoms, 16 k-points, spin-polarised, light settings): 1.8 min on 4 vCPUs (AMD EPYC).", "r²SCAN+rVV10 single point with independent-particle optics (10 atoms, 196 k-points, 134 bands, k·p interpolation between the k-points, spin-polarised): 38 s on 16 vCPUs (AMD EPYC).", "r²SCAN+rVV10 single point with independent-particle optics (10 atoms, 196 k-points, 1 k-point for the optics, 26 empty bands, spin-polarised): 31 s on 16 vCPUs (AMD EPYC).", "Together these used 69 vCPU-minutes."]}}